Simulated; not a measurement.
{"material": "amorphous SiO₂/largely crystalline HfO₂ with an oxide layer of Ti, at 3.6×10¹⁴ cations/cm²", "family": "thinner and thicker dipole layers between amorphous silica and largely crystalline hafnia", "design": {"dopant": "Ti", "codopant": null, "share": 50, "cations": 4}, "added_cations_1e14_per_cm2": {"Ti": 3.63}, "method": "Learned potentials made this structure. NEP89 quenched the two films, and PET-MAD relaxed them, and then, with every mass set to 25 u, melted the middle of the stack at 5000 K, held it at 3200 K for 4.5 ps, cooled it to 1400 K in 9 ps and then to 100 K, and relaxed it. r²SCAN at 500 eV (PAW, Γ point, dipole correction) then relaxed it for up to 12 steps, towards 0.12 eV/Å. Atoms tagged 0 stayed where the potentials put them, and those tagged 2 moved as one body. The undoped stacks' and crystalline oxides' values were calculated beforehand in the DFT code, with the same PAW files. A threshold shift is the vacuum step of a blank, which is the same stack with a layer of HfO₂, less this stack's. The blank's layer has as many cations as this one. What HSE06 adds to the blank is taken from a blank with eight. No cell was tested for whether bonds still join the silica to the hafnia.", "check_against_measurements": "At this dose the method failed its check. With La, Al and Y, mean shifts from the blank were 0.165 V off, where predicting no shift gives 0.166, though the three came out in the measured order. From the stack with no layer, which wasn't the check's zero, they were 0.05 V off. The measured values were interpolated or scaled from other doses, and the other elements and quantities are unchecked at this one. Measured with Ti alone, in other stacks: about +0.25 V for 1 nm of its oxide (Maeng et al., Applied Physics Letters 96, 082905, 2010).", "limits": "There is no silicon channel, gate metal or fixed charge, and the layer was put at the interface by hand. The potentials have no explicit long-range electrostatics. PET-MAD's energies favour large dipoles more than r²SCAN's do, so it probably exaggerates differences between layers. The slab's free faces can set its gap. The melt's height is fixed by an assumed volume for each oxide, which the added thickness mostly repeats.", "note": "This is one small glass. Its step scatters from glass to glass by 0.6 to 1.2 V, depending on the layer, so only the mean of many is a prediction. A state's shares are as the DFT code divides it among the atoms, and another division would give other shares.", "zero_of_the_shifts": "The blank only adds HfO₂ to HfO₂, which should shift nothing, yet its vacuum step lies 0.21 ± 0.05 V from that of the stack with no layer, for an unknown cause. So the zero of these shifts is unsure by about that much, and those from the blank were mostly more negative than the measured ones. This layer's mean shift is negative from the blank and positive from the stack with no layer, so the calculation doesn't show which way it moves a threshold.", "threshold_shift_of_all_cells_V": {"mean": -0.083, "standard_error": 0.065, "cells": 126, "mean_from_the_stack_with_no_layer": 0.122}, "r2SCAN": {"vacuum_step_hafnia_less_silica_eV": -1.831, "slab_gap_eV": 2.905, "highest_filled_state_shares": {"Si": 0.07, "O": 0.93, "Hf": 0.0, "Ti": 0.0}, "lowest_empty_state_shares": {"Si": 0.0, "O": 0.21, "Hf": 0.04, "Ti": 0.74}, "threshold_shift_V": 0.024, "largest_force_left_eV_per_angstrom": 0.077, "dopants": {"Ti": {"effective_coordination_number": 4.26, "oxygen_bond_angstrom": 1.87, "share_of_its_oxygens_on_Si": 0.28, "share_of_its_oxygens_on_Hf": 0.72}}, "Si_O_Si_bridges": 42, "oxygens_on_one_Si": 11, "O_O_bonds": 0}, "structure_from_the_learned_potentials": {"cell_angstrom": [10.5, 10.5, 28.0], "elements": "Si O O Si O O Si O O O O O O O O O O O Si Si O Si O O O O Si Si O O Si O O Si Si O Si O Si Si O O O O Si Si O O O O O O O Si Si O O O Si Si Si O O Si O O O Si O O O Si O Hf Hf O Hf O O O Hf O O Hf O O O O O O Hf Hf Hf O O O O Hf O Hf Hf O O Hf Hf O O Hf O Hf Hf O Hf O Hf O Hf O O O O O Hf O O Hf O O O Hf O O O O O O O O O O O Hf O Hf O Ti O O O O O Ti Ti O Ti O", "tags": "110110010111001001101111011001000100010100000111100100100011011010001010111222122112212221121211222211121221122221121111221122121121211221221112111111111111", "positions_angstrom": [[2.636, 9.901, 11.12], [3.382, 6.709, 9.98], [6.627, 9.704, 5.598], [7.322, 1.414, 13.893], [8.807, 5.802, 12.318], [6.718, 4.893, 7.792], [4.509, 2.993, 8.505], [5.89, 2.912, 9.333], [7.6, 8.615, 7.89], [8.666, 1.641, 14.771], [8.673, 4.56, 14.748], [6.785, 9.549, 10.41], [5.556, 5.339, 5.455], [1.045, 4.351, 6.115], [3.909, 9.876, 10.097], [8.348, 3.036, 8.455], [1.243, 9.675, 5.729], [7.53, 4.565, 10.425], [1.528, 4.441, 12.189], [0.204, 8.68, 6.505], [2.681, 8.463, 11.886], [6.725, 9.807, 12.015], [2.605, 0.686, 12.049], [0.857, 7.41, 10.313], [4.457, 6.346, 7.574], [7.512, 0.659, 12.48], [2.262, 7.106, 11.092], [7.862, 9.688, 6.675], [9.864, 2.401, 6.418], [0.894, 4.24, 10.697], [4.021, 10.445, 8.614], [7.293, 3.114, 6.007], [2.915, 6.08, 5.481], [0.34, 2.948, 9.934], [3.371, 5.82, 8.637], [4.822, 3.277, 6.925], [7.117, 3.914, 9.036], [9.237, 8.993, 10.073], [1.555, 5.878, 6.371], [7.514, 5.906, 11.326], [3.652, 4.265, 9.054], [3.831, 10.454, 5.494], [1.917, 5.953, 7.952], [3.85, 1.557, 8.704], [6.113, 4.17, 6.453], [2.684, 1.857, 13.139], [6.314, 6.07, 12.402], [0.347, 4.358, 13.279], [6.509, 2.813, 13.726], [1.891, 1.73, 6.347], [5.171, 9.845, 7.633], [2.665, 3.312, 12.409], [8.015, 0.734, 7.163], [0.844, 2.901, 6.852], [9.6, 5.318, 13.672], [9.223, 9.119, 5.997], [2.683, 10.059, 7.779], [0.941, 3.118, 8.465], [0.287, 8.817, 9.707], [7.768, 8.55, 9.559], [2.395, 0.167, 6.292], [2.146, 5.93, 12.181], [7.407, 8.62, 12.918], [8.362, 2.306, 6.984], [1.252, 9.963, 10.286], [4.749, 7.971, 5.575], [0.517, 7.113, 6.114], [4.431, 6.442, 5.96], [7.53, 7.059, 10.163], [0.293, 8.938, 8.112], [10.078, 1.811, 10.578], [5.069, 9.499, 6.034], [2.652, 5.999, 17.354], [3.797, 4.315, 17.066], [0.122, 0.987, 15.163], [3.672, 9.183, 20.726], [4.789, 7.435, 21.015], [6.154, 0.432, 22.487], [2.272, 7.516, 15.07], [3.67, 5.688, 20.726], [4.787, 0.434, 21.012], [7.881, 4.832, 17.773], [3.33, 9.991, 15.32], [7.453, 9.177, 22.116], [3.672, 2.186, 20.724], [2.319, 0.576, 18.878], [8.922, 5.681, 20.727], [6.198, 2.178, 20.529], [8.597, 0.428, 22.537], [1.433, 1.893, 14.136], [3.453, 0.151, 17.291], [2.204, 9.182, 22.119], [0.939, 5.415, 18.376], [3.348, 3.936, 22.539], [5.081, 7.508, 18.935], [2.152, 3.614, 18.007], [8.597, 3.926, 22.536], [4.787, 3.937, 21.012], [8.602, 7.43, 22.543], [7.449, 2.177, 22.113], [8.456, 3.406, 16.431], [10.47, 7.385, 18.853], [10.177, 6.755, 14.19], [2.201, 2.184, 22.114], [6.751, 7.177, 14.008], [0.905, 3.934, 22.488], [8.924, 9.177, 20.726], [0.836, 9.312, 18.365], [7.635, 7.571, 18.275], [10.041, 7.429, 21.018], [10.037, 3.929, 21.013], [0.952, 9.173, 20.535], [7.452, 5.678, 22.116], [10.144, 0.368, 18.919], [6.236, 9.021, 18.475], [3.353, 7.436, 22.545], [0.826, 2.016, 18.361], [0.244, 9.727, 14.21], [6.314, 3.258, 16.367], [5.213, 0.386, 18.812], [6.2, 9.176, 20.531], [6.16, 7.43, 22.489], [3.734, 7.59, 16.378], [5.083, 8.012, 14.63], [6.155, 3.932, 22.487], [2.201, 5.685, 22.118], [2.652, 8.708, 17.712], [0.948, 2.178, 20.531], [5.113, 4.062, 18.764], [6.023, 2.204, 18.226], [6.2, 5.68, 20.53], [5.095, 9.222, 16.903], [0.95, 5.678, 20.533], [10.311, 3.834, 18.963], [4.052, 1.527, 13.943], [3.348, 0.436, 22.537], [8.921, 2.177, 20.723], [5.182, 9.892, 12.551], [0.91, 7.429, 22.494], [0.906, 0.434, 22.488], [7.808, 1.823, 17.759], [6.351, 5.823, 18.389], [10.287, 8.492, 16.61], [10.038, 0.428, 21.013], [6.26, 0.558, 14.887], [9.083, 7.068, 17.034], [7.901, 7.146, 15.669], [4.276, 2.026, 16.9], [3.975, 4.056, 15.108], [10.185, 5.65, 16.859], [10.261, 2.49, 16.631], [0.602, 8.116, 14.891], [5.148, 2.714, 14.963], [1.245, 0.403, 16.77], [4.832, 9.972, 14.357], [5.127, 5.995, 16.787]]}, "structure_after_r2SCAN": {"cell_angstrom": [10.5, 10.5, 28.0], "elements": "Si O O Si O O Si O O O O O O O O O O O Si Si O Si O O O O Si Si O O Si O O Si Si O Si O Si Si O O O O Si Si O O O O O O O Si Si O O O Si Si Si O O Si O O O Si O O O Si O Hf Hf O Hf O O O Hf O O Hf O O O O O O Hf Hf Hf O O O O Hf O Hf Hf O O Hf Hf O O Hf O Hf Hf O Hf O Hf O Hf O O O O O Hf O O Hf O O O Hf O O O O O O O O O O O Hf O Hf O Ti O O O O O Ti Ti O Ti O", "tags": "110110010111001001101111011001000100010100000111100100100011011010001010111222122112212221121211222211121221122221121111221122121121211221221112111111111111", "positions_angstrom": [[2.644, 9.981, 11.105], [3.424, 6.759, 9.949], [6.627, 9.704, 5.598], [7.43, 1.719, 13.711], [9.013, 5.901, 12.002], [6.718, 4.893, 7.792], [4.509, 2.993, 8.505], [5.892, 2.908, 9.328], [7.6, 8.615, 7.89], [8.759, 2.047, 14.576], [8.681, 5.018, 14.541], [6.84, 9.686, 10.352], [5.556, 5.339, 5.455], [1.045, 4.351, 6.115], [3.921, 9.889, 10.095], [8.348, 3.036, 8.455], [1.243, 9.675, 5.729], [7.489, 4.613, 10.405], [1.596, 4.587, 12.111], [0.204, 8.68, 6.505], [2.724, 8.557, 11.882], [6.817, 10.001, 11.945], [2.674, 0.782, 12.013], [0.918, 7.474, 10.314], [4.457, 6.346, 7.574], [7.645, 0.846, 12.371], [2.335, 7.203, 11.071], [7.862, 9.688, 6.675], [9.864, 2.401, 6.418], [0.927, 4.431, 10.626], [4.021, 10.445, 8.614], [7.293, 3.114, 6.007], [2.915, 6.08, 5.481], [0.409, 3.068, 9.965], [3.371, 5.82, 8.637], [4.822, 3.277, 6.925], [7.117, 3.914, 9.036], [9.252, 8.992, 10.081], [1.555, 5.878, 6.371], [7.58, 5.981, 11.256], [3.652, 4.265, 9.054], [3.831, 10.454, 5.494], [1.917, 5.953, 7.952], [3.85, 1.557, 8.704], [6.113, 4.17, 6.453], [2.799, 2.034, 12.998], [6.49, 6.154, 12.44], [0.439, 4.567, 13.24], [6.606, 3.104, 13.473], [1.891, 1.73, 6.347], [5.171, 9.845, 7.633], [2.736, 3.443, 12.202], [8.015, 0.734, 7.163], [0.844, 2.901, 6.852], [9.708, 5.616, 13.444], [9.223, 9.119, 5.997], [2.683, 10.059, 7.779], [0.941, 3.118, 8.465], [0.304, 8.855, 9.709], [7.773, 8.608, 9.544], [2.395, 0.167, 6.292], [2.265, 6.041, 12.169], [7.433, 8.779, 12.842], [8.362, 2.306, 6.984], [1.249, 10.03, 10.286], [4.749, 7.971, 5.575], [0.517, 7.113, 6.114], [4.431, 6.442, 5.96], [7.453, 7.131, 10.115], [0.293, 8.938, 8.112], [10.235, 1.966, 10.751], [5.069, 9.499, 6.034], [2.818, 6.412, 17.174], [3.92, 4.725, 16.792], [0.175, 1.336, 14.962], [3.745, 9.629, 20.478], [4.862, 7.881, 20.767], [6.227, 0.878, 22.239], [2.229, 7.887, 14.952], [3.743, 6.134, 20.478], [4.86, 0.88, 20.764], [8.077, 5.525, 17.426], [3.372, 10.284, 15.132], [7.526, 9.623, 21.868], [3.745, 2.632, 20.476], [2.413, 1.068, 18.643], [8.995, 6.127, 20.479], [6.271, 2.624, 20.281], [8.67, 0.874, 22.29], [1.59, 2.16, 14.034], [3.506, 0.59, 17.065], [2.277, 9.628, 21.872], [1.078, 5.839, 18.129], [3.421, 4.382, 22.291], [5.134, 7.943, 18.662], [2.256, 4.035, 17.73], [8.67, 4.372, 22.288], [4.86, 4.382, 20.764], [8.675, 7.876, 22.296], [7.522, 2.623, 21.865], [8.581, 3.886, 16.247], [10.535, 7.787, 18.629], [10.23, 7.103, 13.853], [2.274, 2.63, 21.867], [6.773, 7.372, 13.975], [0.978, 4.38, 22.24], [8.996, 9.623, 20.478], [0.882, 9.73, 18.104], [7.692, 8.036, 18.111], [10.114, 7.875, 20.77], [10.11, 4.375, 20.765], [1.025, 9.619, 20.287], [7.525, 6.124, 21.868], [10.222, 0.809, 18.676], [6.291, 9.459, 18.23], [3.426, 7.882, 22.298], [0.907, 2.463, 18.112], [0.266, 10.084, 14.017], [6.426, 3.725, 16.15], [5.289, 0.821, 18.576], [6.273, 9.622, 20.283], [6.233, 7.876, 22.241], [3.756, 8.029, 16.157], [5.114, 8.314, 14.48], [6.228, 4.378, 22.239], [2.274, 6.13, 21.87], [2.74, 9.163, 17.546], [1.021, 2.624, 20.283], [5.232, 4.504, 18.508], [6.103, 2.643, 18.002], [6.272, 6.125, 20.282], [5.196, 9.692, 16.62], [1.023, 6.124, 20.285], [10.385, 4.288, 18.694], [4.19, 1.818, 13.796], [3.42, 0.881, 22.289], [8.994, 2.623, 20.475], [5.292, 10.188, 12.497], [0.983, 7.875, 22.246], [0.979, 0.88, 22.24], [7.941, 2.429, 17.651], [6.423, 6.295, 18.136], [10.303, 8.91, 16.425], [10.11, 0.874, 20.765], [6.404, 0.925, 14.774], [9.144, 7.394, 16.904], [8.031, 7.619, 15.518], [4.397, 2.445, 16.646], [4.101, 4.434, 14.844], [10.423, 6.123, 16.569], [10.36, 2.925, 16.381], [0.559, 8.459, 14.699], [5.273, 3.08, 14.732], [1.315, 0.797, 16.563], [4.963, 10.284, 14.296], [5.26, 6.419, 16.507]]}, "run_times": ["melt and quench of 2 cells with the learned potential PET-MAD, 64 runs (156 atoms): 2,020 to 5,730 s each on 4 vCPUs (AMD EPYC, Intel Xeon).", "r²SCAN relaxation, 128 runs (156 atoms): 102 to 724 s each on 16 vCPUs (AMD EPYC, Intel Xeon).", "HSE06 single point, 4 runs (156 atoms): 364 to 575 s each on 16 vCPUs (AMD EPYC)."]}